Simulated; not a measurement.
{"fragment": "O", "formula": "O", "face": "NiAl(100)", "about": "Part of a network of reactions for the thermal atomic layer deposition of NiAl on itself. The slab was cut from the crystal at rev-vdW-DF2's lattice (a = 2.881 Å), and is 8.6 Å thick, with its lowest 57% of atoms held and Al outermost. In rev-vdW-DF2 its surface energy is 26% above that of the lowest face that was tried, (110), at chemical potentials midway between those of the film's equilibria with its two neighbouring solids. In rev-vdW-DF2's tests of this slab with Cl, CO and an adatom, a finer k-mesh than the energies' moved an energy of adsorption by up to 0.02 eV (1.4%), a wider cell (where the site was the same) by 0.007 eV (0.4%), and more held layers by 0.03 eV (1.9%), where the percentages are of those energies' mean size.", "method": "Plane-wave PAW DFT. rev-vdW-DF2 made the structures and vibrations, from starts that learned potentials proposed, and r²SCAN+rVV10, optB88-vdW and RPBE are single points on those structures. optB88-vdW is close kin to rev-vdW-DF2, so their agreement shows little, and RPBE has no dispersion, so it binds large fragments too weakly. A star marks what is adsorbed. Each fragment is alone in its cell on a clean face, where a film that grows is crowded and rough. Energies are electronic, with no zero-point energy unless they say so. The slab is Al48Ni36, with its lowest 48 atoms held, in a cell of 1.00 nm² by 22.5 Å, with a dipole correction. Its k-mesh is 2×2 shifted for structures and 3×3 shifted for energies, which are extrapolated from a Gaussian smearing of 0.2 eV. Each energy had a search for lower electronic states. rev-vdW-DF2's also tested for a magnet, and the other methods have spin only where it found one. Free molecules and solids were relaxed in rev-vdW-DF2 too, in cells and meshes of their own, and each method has one cutoff for them and the slab. Atoms count as bonded within 1.22 times the sum of their covalent radii plus 0.1 Å, and hollows of different stacking aren't told apart. Wavenumbers are with the slab held still, so by the reduced mass the stretch of a bond to one of its atoms is too low, by up to about half where that atom is much the lighter.", "search": "The learned potential PET-MAD relaxed 32 starts, which were made by docking it at random sites. Another learned potential relaxed 48 more starts. DFT relaxed 2 of the proposed structures.", "known_errors": ["Against 9 binding energies of H, O and small molecules on Ru, Rh and Ir, derived from measurements, the mean absolute error was 0.33 eV (29% of the mean size) in rev-vdW-DF2, 0.49 (43%) in r²SCAN+rVV10, 0.33 (29%) in optB88-vdW and 0.29 (25%) in RPBE. In rev-vdW-DF2, all of them were too strong. RPBE's error is mostly that of NH₃ and two alkanes, which it binds too weakly or not at all. In rev-vdW-DF2, 7 differences between them of over 0.2 eV (0.61 on average) were 25% off, and 100% had the right sign. So rev-vdW-DF2 missed our pass mark (0.2 eV and 25%, with differences under 50% off and 85% right in sign). Trends between faces are barely tested. No measured case had a halogen, a precursor or a large ligand, or was on Mo or a compound.", "A random 75 early fragments were searched again, about three times as hard and from another seed. In rev-vdW-DF2 that found a state over 0.1 eV lower (3% of a mean formation energy) in 6 of them, by at most 0.8 eV. The larger ones among them had had about 50 to 65 starts on PET-MAD, where later ones have 112."], "formation_energy_eV": {"reaction": "H2O(g) → O* + H2(g)", "rev-vdW-DF2": -1.82, "r²SCAN+rVV10": -1.84, "optB88-vdW": -2.02, "RPBE": -1.48, "range": "0.54 eV, 30% of their mean size (0.20 eV without RPBE)", "signs": "agree"}, "in_rev-vdW-DF2": {"bonded": "O to 2 Al", "bonds_to_the_slab_Å": {"O1–Al(s)": [1.76, 1.76]}, "bader_charge_e": -1.65, "work_function_eV": {"clean": 4.22, "with_it": 4.42}, "largest_move_of_a_slab_atom_Å": 0.19, "wavenumbers_cm-1": "159 535 557", "poses_and_their_eV_above_it_on_the_structures_mesh": [["O to 2 Al", 0.0], ["O to 3 Al", 0.34]], "structure_Å": "O1 0.00 0.00 1.30; Al(s) 0.74 1.10 0.15; Al(s) -0.74 -1.11 0.15"}, "run_times": ["a search for a fragment's poses with the learned potential PET-MAD (85 atoms): 55 s on 16 vCPUs (AMD EPYC).", "relaxations with a learned potential, and not DFT (85 atoms): 6 s on one shared H100.", "rev-vdW-DF2 relaxation of a slab, 3 runs (84 to 85 atoms): 53 to 61 s each on 16 vCPUs (Intel Xeon).", "rev-vdW-DF2 single point on a slab, with a search for lower electronic states, 3 runs (84 to 85 atoms): 33 to 204 s each on 16 vCPUs (AMD EPYC, Intel Xeon).", "r²SCAN+rVV10 single point on a slab, with a search for lower electronic states, 2 runs (84 to 85 atoms): 131 to 648 s each on 16 vCPUs (AMD EPYC, Intel Xeon).", "optB88-vdW single point on a slab, with a search for lower electronic states, 2 runs (84 to 85 atoms): 44 to 64 s each on 16 vCPUs (AMD EPYC, Intel Xeon).", "RPBE single point on a slab, with a search for lower electronic states, 2 runs (84 to 85 atoms): 25 to 140 s each on 16 vCPUs (AMD EPYC, Intel Xeon).", "rev-vdW-DF2 force constants of an adsorbate by finite differences in the DFT code (85 atoms): 61 s on 16 vCPUs (AMD EPYC)."]}